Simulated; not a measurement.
{"formula": "SrIrSb", "space_group": "Pnma", "property": "electric field gradients and quadrupole couplings", "method": {"name": "r²SCAN", "program": "dft", "known_error": "These runs use's own PAW data, which differ from the ground state's."}, "notes": ["The gradients are for atoms at rest. Vzz is the tensor's principal value of largest size. A coupling is the size of eQVzz/h, for the isotope's tabulated quadrupole moment Q (Stone, IAEA, INDC(NDS)-0833, 2021).", "Spin–orbit coupling is left out, which can move the gradients at and beside Ir and Sb. In our tests it moved some heavy elements' by next to nothing, and Bi's in Bi₂Se₃ by over half."], "caution": "Some of these results are doubtful; see the notes after them.", "structure": {"cell": {"a": 7.712, "b": 4.683, "c": 7.784}, "sites": [["Sr", "4c", 0.0154, 0.25, 0.1851], ["Ir", "4c", 0.3114, 0.25, 0.9023], ["Sb", "4c", 0.1717, 0.25, 0.5835]], "relaxed_in": "r²SCAN", "starting_structure": "a calculated one from the Alexandria database"}, "values": {"sites": {"Sr": {"Vzz_1e21_V_per_m2": 3.32, "asymmetry": 0.36, "isotope": "87Sr", "quadrupole_coupling_size_MHz": 24.5, "highest_NQR_line_MHz": 4.04}, "Ir": {"Vzz_1e21_V_per_m2": 16.8, "asymmetry": 0.19, "Vzz_axis": "at 78° to its shortest bond (to Sb)", "isotope": "191Ir", "quadrupole_coupling_size_MHz": 331, "highest_NQR_line_MHz": 166}, "Sb": {"Vzz_1e21_V_per_m2": 7.69, "asymmetry": 0.21, "isotope": "121Sb", "quadrupole_coupling_size_MHz": 101, "highest_NQR_line_MHz": 30.0}}}, "ground_state": {"method": "r²SCAN", "program": "dft", "energy_above_hull_meV_per_atom": 122, "magnetic_order": "none"}, "notes_on_the_results": {"notes": ["By Löwdin's projections in the DFT code, Ir's d orbitals hold 8.26 electrons, and dxy + dx²−y² − (dxz + dyz)/2 − dz² is +0.03, with z along the axis of Vzz. These counts move charge from anions to cations, so they compare only between sites with like neighbours, and to about 0.03 electron. A positive imbalance makes Vzz more positive, but uneven p orbitals, which aren't counted, often outweigh it.", "The gradient at Ir is less sure than the known error says.", "At Sr and Sb, a coarser mesh of k-points may change the gradient by up to a quarter, or by 0.04 × 10²¹ V/m² where it is small.", "The remaining notes are on the crystal's structure and ground state.", "Another structure of this formula, one built by analogy with a form of SrIrP, in space group P2_13, lies 31 meV per atom below the crystal."]}, "run_times": {"this_property": ["r²SCAN single point with electric field gradients (12 atoms, 648 k-points): 63 s on 4 vCPUs (Intel Xeon).", "r²SCAN single point with electric field gradients on a coarser k-mesh as a check (12 atoms, 320 k-points): 84 s on 4 vCPUs (Intel Xeon).", "r²SCAN single point (12 atoms, 320 k-points): 24 s on 16 vCPUs (Intel Xeon).", "Together these used 16 vCPU-minutes."]}}